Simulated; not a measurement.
{"formula": "NaZnP", "space_group": "P4/nmm", "property": "point defect", "of": {"defect": "Na vacancy"}, "method": {"name": "r²SCAN supercell at one k-point, searched from several starting structures in PBEsol, corrected for its size, and set against HSE06's band edges", "program": "VASP 6.6.1, with our DFT code for the band edges and the permittivity, and pydefect 0.10.1 for the correction"}, "notes": ["Charges from +1 to −1 were calculated, in a supercell of 48 atoms whose images lie 10.6 Å apart. There, at one mean-value k-point, away from Γ, VASP relaxed seven defect structures with PBEsol, and then, with r²SCAN, the best at each charge that the defect held. A relaxation stops, often at its first step in the second functional, once it is predicted to gain under 4 meV more in the first or 8 meV in the second, and that gain is counted. One that runs out of steps may have up to 50 meV left. The size correction (after Kumagai and Oba) uses a static permittivity of 10.8 to 18.2 by axis.", "The remaining notes are on the crystal's structure and ground state.", "A real form can lie above another if it is made at high pressure or temperature. DFT can also misrank two forms, as r²SCAN puts rutile above anatase, and hcp Co above bcc.", "The gap in r²SCAN is typically 20 to 30% too narrow, by our tests."], "caution": "The crystal's structure or ground state is in some doubt; see the notes after the results.", "values": {"host_band_gap_eV": 1.77, "stable_charges": [0, -1], "transition_levels": [{"charges": "0/-1", "above_valence_band_eV": 0.04, "below_conduction_band_eV": 1.73, "kind": "shallow acceptor"}], "formation_energy_with_fermi_level_at_valence_band_top_eV": {"0": 0.98, "-1": 1.02}, "formation_energy_with_fermi_level_in_mid_gap_eV": 0.13, "growth_for_these_energies": {"favours_the_defect": "most", "chemical_potentials_from_elements_at_0_K_eV": {"Na": -0.96}, "in_equilibrium_with": ["solid NaZn₄P₃ (structure by analogy)", "solid ZnP₂ from the Materials Project"]}, "opposite_growth": {"chemical_potentials_from_elements_at_0_K_eV": {"Na": -0.26}, "in_equilibrium_with": ["solid NaZn₁₃ from the Materials Project", "solid Na₁₁Zn₂P₅ (structure by analogy)"], "adds_to_formation_energy_eV": 0.71}}, "structure": {"origin_choice": 2, "cell": {"a": 4.03, "c": 6.864}, "sites": [["Na", "2c", 0.25, 0.25, 0.3552], ["Zn", "2a", 0.75, 0.25, 0], ["P", "2c", 0.25, 0.25, 0.7886]], "relaxed_in": "r²SCAN", "starting_structure": "a calculated one from the Materials Project"}, "ground_state": {"method": "r²SCAN", "program": "our DFT code", "energy_above_hull_meV_per_atom": 21, "magnetic_order": "none"}, "notes_on_the_results": {"notes": ["Aligned by the mean electrostatic potential, HSE06's valence-band top lies 0.28 eV below r²SCAN's, and its conduction-band bottom 0.27 eV above r²SCAN's, whose gap is 1.21 eV with the supercell's settings. Unless it is said below, a deep level stays put while those edges move, so its depth changes by that edge's shift.", "The level (0/−1) is shallow: no deeper state of its hole was found by a search that began in PBEsol, and a hydrogen-like model with a calculated band mass of 0.64 free-electron masses binds it by roughly 0.038 eV.", "At a charge of −1, its 5 nearest P (at first 2.97 to 3.02 Å away) move about 0.05 Å outwards, its 4 nearest Zn (at first 3.16 Å away) move about 0.05 Å inwards, and its 4 nearest Na (at first 3.47 Å away) move about 0.15 Å inwards.", "With the Fermi level less than 0.75 eV below the conduction-band bottom its energy is below zero, so it would form until it had pushed the Fermi level back.", "The remaining notes are on the crystal's structure and ground state.", "The crystal lies 21 meV per atom above another structure of this formula, one built by analogy with a form of KZnP, in space group P6_3/mmc."], "on_the_method": {"known_error": "This sort of defect wasn't checked systematically, but donors' levels deeper than 0.1 eV were 0.4 eV from measured ones on average, and anion vacancies' 0.6 eV; formation energies were 0.5 eV off for Schottky and Frenkel pairs, nearly all in halides, and a like calculation of neutral oxygen vacancies was 0.8 eV off."}}, "run_times": {"this_property": ["Our DFT code, r²SCAN single point (6 atoms, 96 k-points): 4 s on 4 vCPUs (AMD EPYC).", "Our DFT code, HSE06 single point with band energies (6 atoms, 128 k-points, bands at 3 k-points): 28 s on 16 vCPUs (AMD EPYC).", "Our DFT code, r²SCAN single point with band energies (6 atoms, 245 k-points, bands at 4 k-points): 4 s on 4 vCPUs (AMD EPYC).", "Our DFT code, r²SCAN DFPT Γ-point phonons, permittivity and Born charges with their ground state (6 atoms, 192 k-points, 1,352-point k-mesh for the density and further k-points of its own for the field's response): 36 s on 16 vCPUs (Intel Xeon).", "pydefect, finite-size charge corrections, 6 runs: 2 to 3 s each on 4 vCPUs (AMD EPYC), summing to 16 s.", "Its runs, timed or not, include those on the perfect crystal, and any on an element, but not those behind its hull of competing phases."]}}